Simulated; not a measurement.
{"formula": "C25H34O3", "space_group": "P1", "property": "orbital make-up of the electronic states", "method": {"name": "r²SCAN+rVV10, with Löwdin's projections of the states", "program": "our DFT code", "known_error": "In our tests on 61 crystals, our DFT code and VASP agreed within 0.05 eV on a centre and 1 point on a share nine times in ten, but another choice of orbitals often changes a share by 10 to 60% of itself, and typically moves a centre by 0.1 eV, or by 0.3 for an early metal's d and 0.7 for a metal's p."}, "notes": ["Our DFT code projects the states on free atoms' orbitals, made orthogonal by Löwdin's method, and our own script averages over energy, so counts and shares are approximate.", "A shell's centre is the mean energy of the middle 80% of its filled states, over all its element's atoms, and its marks are the means around their 10% and 90% points. Its count includes its share of the bonds, so a formally empty shell has one too.", "What a shell has below the lowest energy that is counted, as in the 2s bands of N, O and F, is left out, so its count can be short.", "Energies are from the valence-band top, and states are counted down to −12 eV. A shell may have gaps between its marks, so its centre is a mean and needn't be a level. Weight in a distant band can pull a mark far out, and the centre too.", "The shares of the highest filled and the lowest empty state are means over any states that are degenerate with them. Those within 0.3 eV can differ, since a flatter band nearby can outweigh that state.", "The rest of the states lies in shells that aren't named, such as most elements' outer s, or in no orbital, as between the atoms.", "The remaining notes are on the crystal's structure and ground state.", "In a crystal of molecules, the gap in r²SCAN+rVV10 was typically 35 to 45% narrower than by G₀W₀ in our tests."], "structure": {"cell": {"a": 6.083, "b": 6.738, "c": 13.559, "alpha": 81.52, "beta": 77.27, "gamma": 70.8}, "sites": [["C", "1a", 0, 0, 0], ["C", "1a", -0.0179, 0.4858, 0.523], ["C", "1a", 0.0412, 0.2242, 0.8381], ["C", "1a", 0.1046, 0.8569, 0.4379], ["C", "1a", 0.1652, 0.0302, 0.9008], ["C", "1a", 0.1744, 0.4733, 0.9144], ["C", "1a", 0.2365, 0.4876, 0.4948], ["C", "1a", 0.387, 0.3556, 0.5675], ["C", "1a", 0.4628, 0.1303, 0.581], ["C", "1a", 0.4543, 0.5218, 0.1346], ["C", "1a", 0.4737, 0.4224, 0.6363], ["C", "1a", 0.5535, 0.0644, 0.144], ["C", "1a", 0.5917, 0.078, 0.6561], ["C", "1a", 0.5966, 0.5355, 0.0302], ["C", "1a", 0.6038, 0.3723, 0.2082], ["C", "1a", 0.7374, 0.1587, 0.1626], ["C", "1a", 0.7564, 0.9869, 0.3461], ["C", "1a", 0.7659, 0.4765, 0.2375], ["C", "1a", 0.8029, 0.3926, 0.997], ["C", "1a", 0.8313, 0.6093, 0.8269], ["C", "1a", 0.8367, 0.6493, 0.4572], ["C", "1a", 0.8872, 0.004, 0.2364], ["C", "1a", 0.9065, 0.1943, 0.0621], ["C", "1a", 0.9002, 0.8182, 0.4118], ["C", "1a", 0.958, 0.4251, 0.895], ["H", "1a", 0.0435, 0.0501, 0.2366], ["H", "1a", 0.0619, 0.213, 0.0841], ["H", "1a", 0.0881, 0.8626, 0.0467], ["H", "1a", 0.1174, 0.6151, 0.9548], ["H", "1a", 0.1568, 0.2485, 0.7663], ["H", "1a", 0.2182, 0.891, 0.8582], ["H", "1a", 0.2823, 0.3466, 0.9593], ["H", "1a", 0.2888, 0.4982, 0.8424], ["H", "1a", 0.329, 0.0449, 0.9157], ["H", "1a", 0.3093, 0.434, 0.4183], ["H", "1a", 0.2995, 0.4733, 0.1331], ["H", "1a", 0.4237, 0.0248, 0.5395], ["H", "1a", 0.381, 0.6794, 0.1626], ["H", "1a", 0.4133, 0.0724, 0.2109], ["H", "1a", 0.4709, 0.1495, 0.0799], ["H", "1a", 0.4635, 0.5762, 0.6539], ["H", "1a", 0.4819, 0.3409, 0.2768], ["H", "1a", 0.5272, 0.6741, 0.981], ["H", "1a", 0.6334, 0.8995, 0.1276], ["H", "1a", 0.5895, 0.9558, 0.3492], ["H", "1a", 0.6844, 0.9307, 0.6927], ["H", "1a", 0.6722, 0.5868, 0.8115], ["H", "1a", 0.6706, 0.6335, 0.4483], ["H", "1a", 0.66, 0.6204, 0.2743], ["H", "1a", 0.7123, 0.1369, 0.3792], ["H", "1a", 0.78, 0.7597, 0.8604], ["H", "1a", 0.8496, 0.9669, 0.9816], ["H", "1a", 0.8776, 0.3743, 0.2896], ["H", "1a", 0.8862, 0.2002, 0.8189], ["H", "1a", 0.8817, 0.5222, 0.1704], ["H", "1a", 0.9522, 0.6199, 0.7548], ["H", "1a", 0.9134, 0.5126, 0.6034], ["H", "1a", 0.9522, 0.8471, 0.2083], ["H", "1a", 0.9769, 0.329, 0.5137], ["O", "1a", 0.1446, 1.0252, 0.4199], ["O", "1a", 0.2486, 0.7006, 0.4909], ["O", "1a", 0.6002, 0.2545, 0.6908]], "relaxed_in": "r²SCAN+rVV10", "starting_structure": "a measured one from the Crystallography Open Database"}, "values": {"filled_shells": {"C 2p": {"electrons_per_atom": 2.9, "centre_eV": -4.57, "lower_mark_eV": -8.9, "upper_mark_eV": -1.3}, "H 1s": {"electrons_per_atom": 0.7, "centre_eV": -5.02, "lower_mark_eV": -9.8, "upper_mark_eV": -2.1}, "O 2p": {"electrons_per_atom": 4.3, "centre_eV": -4.57, "lower_mark_eV": -8.8, "upper_mark_eV": -1.4}}, "shares_within_0.3_eV_of_the_valence_band_top_percent": {"C 2p": 87, "H 1s": 11, "the rest": 1}, "shares_within_0.3_eV_of_the_conduction_band_bottom_percent": {"C 2p": 72, "O 2p": 20, "H 1s": 4, "the rest": 4}, "shares_of_the_highest_filled_state_percent": {"C 2p": 88, "H 1s": 11, "the rest": 1}, "shares_of_the_lowest_empty_state_percent": {"C 2p": 72, "O 2p": 20, "H 1s": 4, "the rest": 4}}, "ground_state": {"method": "r²SCAN+rVV10", "program": "our DFT code", "energy_above_hull_meV_per_atom": 138, "magnetic_order": "none"}, "notes_on_the_results": {"notes": ["The remaining notes are on the crystal's structure and ground state.", "Its volume ends 6% smaller than in the measured structure from which it began. The calculation leaves out thermal and zero-point expansion."]}, "run_times": {"this_property": ["Our DFT code, r²SCAN+rVV10 single point with density of states (62 atoms, 60 k-points, 450-point k-mesh for the density of states): 4.4 min on 16 vCPUs (AMD EPYC)."]}}